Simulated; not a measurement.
{"material": "amorphous Al₀.₉Si₀.₁O₀.₃₄N₀.₈ on GaN", "family": "amorphous insulators on GaN and silicon carbide", "design": {"channel": "GaN", "host": "Al", "guest": "Si", "share": 0.1, "nitrogen": 0.7}, "what": "one cell of amorphous Al₀.₉Si₀.₁O₀.₃₄N₀.₈", "formula": "Al55N49O21Si6", "method": "Quenched from the melt with the learned potential PET-MAD, which also gave the vibrations, and relaxed with its cell in r²SCAN (our DFT code). The gap with vibrations is from one snapshot, so its difference from the gap at rest is noisy. A gap is at Γ. It passes over one filled level for every 20 anions, and up to as many empty ones that are spread over fewer than ten atoms. Our DFT code is version 0.2.0, and VASP is version 6.6.1, in our patched build r10. PET-MAD gives forces in two ways, as the gradient of its energy and by a quicker direct prediction, which needn't agree with it. This cell was quenched with the gradient, and the glasses in the method's own check against measurements with the direct forces. The optical permittivity is from r²SCAN in VASP.", "check_against_measurements": {"summary": "Barriers for holes were compared with 18 photoemission values from three groups, mostly of simple oxides on GaN. A change of insulator within one group's values was 0.63 eV off, against 1.03 eV for predicting no change, but among the metal oxides alone it was hardly better than predicting no change. Barriers for electrons failed the same check (1.6 eV off, no better than no change), and oxynitrides, the interface's own dipole and the other properties are unchecked.", "properties": {"barrier for holes": {"bar": "missed, with an error in a change of 0.63 eV, where 0.5 was allowed and predicting no change gives 1.03", "least_change_taken_as_resolved": "0.65 eV"}}, "failed": {"barrier for electrons": "an error in a change of 1.63 eV, against a bar of 0.50 and 1.60 for predicting no change"}}, "known_limit": "Against 12 measured cases on GaN and SiC, ten of this method's conduction edges were within about 0.8 eV, as often high as low. MgO's was about 3 eV too low, and that of an oxide of Al and Ti 1.5 eV too high. So a change in the barrier for electrons between insulators was no better than predicting none.", "caveats": ["By our own rule, a cell is partly crystallised if its cations' strongest Bragg peak is over half a perfect crystal's. Glassy ones have 0.15 to 0.4 of it, and some lie between.", "The hybrid's gaps of these glasses can miss those of real films by about 2 eV either way. Silica's is 9.9 eV against a measured 8.9 (Afanas'ev and Stesmans, 2000), and MgO's barriers on GaN are 2.3 eV for holes and 0.1 for electrons, against a measured 1.2 and 2.8 (Supardan and colleagues, 2019)."], "quench_ps": 13.8, "partly_crystallised": false, "density_g_cm3": 3.113, "optical_permittivity_zz": 3.919, "gap_ev": {"r2scan": 3.161, "hse06": 3.974, "dielectric_dependent_pbe0": 4.752, "dielectric_dependent_pbe0_with_vibrations": 4.585}, "cations": {"Al": {"anions_around": 4.2, "median_bond_angstrom": 1.882}, "Si": {"anions_around": 4.0, "median_bond_angstrom": 1.741}}, "largest_force_left_ev_angstrom": 0.035, "structure_from_learned_potential": {"lattice_angstrom": [[11.263, 0.0, 0.0], [0.0, 11.263, 0.0], [0.0, 0.0, 11.263]], "sites_fractional": [["Al", 0.4678, 0.1709, 0.8359], ["O", 0.029, 0.2231, 0.4923], ["Al", 0.5355, 0.3908, 0.8772], ["Al", 0.1038, 0.307, 0.0147], ["N", 0.9561, 0.8233, 0.6749], ["N", 0.7529, 0.9168, 0.8236], ["Al", 0.2449, 0.1007, 0.9822], ["N", 0.2809, 0.4342, 0.5227], ["N", 0.3256, 0.7678, 0.9804], ["O", 0.658, 0.7303, 0.3085], ["Al", 0.5958, 0.2634, 0.1119], ["Al", 0.4562, 0.8667, 0.9411], ["Al", 0.1727, 0.4807, 0.2043], ["N", 0.4494, 0.5853, 0.6774], ["O", 0.4806, 0.3613, 0.1428], ["O", 0.5451, 0.2543, 0.9582], ["Al", 0.9618, 0.0224, 0.3199], ["Al", 0.3767, 0.3315, 0.6091], ["N", 0.2527, 0.7912, 0.2588], ["N", 0.1914, 0.4919, 0.7541], ["Al", 0.7941, 0.298, 0.2659], ["Al", 0.1422, 0.3274, 0.5085], ["Al", 0.3398, 0.3844, 0.0593], ["N", 0.4388, 0.6548, 0.4236], ["Al", 0.3512, 0.4906, 0.788], ["Al", 0.6956, 0.8581, 0.3909], ["Al", 0.1784, 0.7894, 0.9131], ["N", 0.5133, 0.0128, 0.9003], ["O", 0.4548, 0.0893, 0.5608], ["N", 0.1932, 0.9573, 0.0448], ["Al", 0.1963, 0.938, 0.3482], ["Al", 0.6517, 0.3768, 0.4353], ["N", 0.9053, 0.4159, 0.2617], ["N", 0.2587, 0.2257, 0.0879], ["Al", 0.8783, 0.4326, 0.0922], ["N", 0.1845, 0.4525, 0.0421], ["N", 0.7556, 0.3111, 0.1022], ["N", 0.7517, 0.0483, 0.0521], ["N", 0.9494, 0.9768, 0.1595], ["Al", 0.5896, 0.6167, 0.4026], ["N", 0.4056, 0.8126, 0.6117], ["O", 0.5481, 0.1198, 0.1647], ["O", 0.8062, 0.3549, 0.4862], ["N", 0.5488, 0.7421, 0.8951], ["N", 0.79, 0.7978, 0.5049], ["Al", 0.4846, 0.9988, 0.253], ["Al", 0.9995, 0.4962, 0.3772], ["Al", 0.8683, 0.187, 0.5062], ["O", 0.8256, 0.5804, 0.1304], ["O", 0.6588, 0.5448, 0.5295], ["Al", 0.9438, 0.8563, 0.5093], ["Al", 0.4992, 0.9343, 0.5415], ["Al", 0.3082, 0.8622, 0.1214], ["O", 0.6511, 0.2525, 0.3224], ["Al", 0.5701, 0.4685, 0.6502], ["Al", 0.2516, 0.159, 0.2446], ["Al", 0.7924, 0.5449, 0.2813], ["N", 0.75, 0.808, 0.0851], ["N", 0.4886, 0.6478, 0.1518], ["Al", 0.0922, 0.7436, 0.2467], ["N", 0.6196, 0.1654, 0.7446], ["Al", 0.9094, 0.416, 0.6049], ["N", 0.5371, 0.3367, 0.5452], ["N", 0.8866, 0.2705, 0.6807], ["N", 0.2418, 0.2207, 0.6113], ["Al", 0.9542, 0.686, 0.7704], ["Al", 0.6243, 0.0034, 0.7758], ["N", 0.6729, 0.426, 0.7904], ["N", 0.2177, 0.975, 0.5121], ["N", 0.223, 0.6733, 0.5729], ["Al", 0.3015, 0.3863, 0.3676], ["Al", 0.7609, 0.8446, 0.6677], ["N", 0.3333, 0.4971, 0.2511], ["Al", 0.3128, 0.116, 0.5038], ["Al", 0.502, 0.4968, 0.2121], ["N", 0.0649, 0.0884, 0.7104], ["O", 0.994, 0.2399, 0.1109], ["O", 0.9743, 0.4364, 0.9669], ["N", 0.1402, 0.3561, 0.317], ["N", 0.6955, 0.6924, 0.7082], ["Si", 0.8058, 0.9388, 0.1427], ["Al", 0.7922, 0.6382, 0.5605], ["N", 0.4194, 0.4915, 0.9438], ["Al", 0.539, 0.7465, 0.7149], ["N", 0.0356, 0.7642, 0.0936], ["Al", 0.764, 0.565, 0.7908], ["Al", 0.7138, 0.7739, 0.8941], ["N", 0.5686, 0.9667, 0.3882], ["Al", 0.8835, 0.704, 0.0504], ["Al", 0.0237, 0.2388, 0.2812], ["Si", 0.9756, 0.2009, 0.785], ["O", 0.0837, 0.668, 0.8668], ["Al", 0.8441, 0.0085, 0.9102], ["N", 0.6365, 0.4891, 0.3086], ["N", 0.8692, 0.1673, 0.3215], ["Al", 0.0773, 0.0752, 0.5411], ["Al", 0.7484, 0.2646, 0.78], ["O", 0.7653, 0.9577, 0.2859], ["Al", 0.1074, 0.5118, 0.8998], ["Al", 0.2433, 0.8368, 0.6215], ["Al", 0.443, 0.6459, 0.9908], ["O", 0.3319, 0.2235, 0.3761], ["N", 0.0524, 0.4632, 0.534], ["N", 0.4286, 0.3423, 0.7613], ["O", 0.714, 0.1327, 0.5124], ["Al", 0.6028, 0.7644, 0.158], ["Si", 0.1783, 0.53, 0.6045], ["O", 0.0861, 0.5909, 0.2802], ["Al", 0.7001, 0.0996, 0.3588], ["N", 0.861, 0.1731, 0.8844], ["O", 0.1866, 0.8648, 0.7694], ["O", 0.0427, 0.844, 0.3655], ["O", 0.8685, 0.5913, 0.4123], ["N", 0.103, 0.2508, 0.8567], ["Al", 0.5844, 0.1822, 0.5882], ["N", 0.3086, 0.1215, 0.8359], ["N", 0.8409, 0.6671, 0.8975], ["N", 0.9897, 0.9367, 0.9191], ["Al", 0.0408, 0.9325, 0.7651], ["O", 0.3307, 0.017, 0.2673], ["N", 0.4975, 0.8962, 0.1203], ["Al", 0.3606, 0.6651, 0.2819], ["Si", 0.3777, 0.667, 0.5613], ["Al", 0.8509, 0.1876, 0.0506], ["N", 0.8848, 0.5582, 0.6785], ["N", 0.1156, 0.0902, 0.3056], ["Al", 0.5878, 0.0252, 0.043], ["Si", 0.1961, 0.1748, 0.7551], ["N", 0.937, 0.0159, 0.4885], ["N", 0.6088, 0.9066, 0.6502], ["Si", 0.0437, 0.9164, 0.0586]]}, "structure_after_r2scan": {"lattice_angstrom": [[11.181, -0.213, 0.038], [-0.213, 11.47, 0.214], [0.038, 0.214, 11.133]], "sites_fractional": [["Al", 0.4752, 0.1632, 0.8403], ["O", 0.0268, 0.2188, 0.4939], ["Al", 0.531, 0.3916, 0.88], ["Al", 0.1137, 0.2936, 0.0172], ["N", 0.9602, 0.8243, 0.6762], ["N", 0.7602, 0.9208, 0.8187], ["Al", 0.2561, 0.1034, 0.9895], ["N", 0.2778, 0.435, 0.518], ["N", 0.3224, 0.7655, 0.9834], ["O", 0.6511, 0.7368, 0.3125], ["Al", 0.5922, 0.2627, 0.1149], ["Al", 0.4556, 0.8653, 0.9386], ["Al", 0.1647, 0.4785, 0.1993], ["N", 0.4505, 0.5925, 0.6765], ["O", 0.4844, 0.3638, 0.143], ["O", 0.5387, 0.2535, 0.9588], ["Al", 0.9554, 0.0256, 0.3212], ["Al", 0.3732, 0.334, 0.6057], ["N", 0.2595, 0.788, 0.2623], ["N", 0.1904, 0.4858, 0.7516], ["Al", 0.7972, 0.2967, 0.2587], ["Al", 0.1375, 0.3278, 0.5091], ["Al", 0.3376, 0.3918, 0.0668], ["N", 0.4356, 0.6495, 0.4225], ["Al", 0.3507, 0.4948, 0.7859], ["Al", 0.696, 0.8587, 0.3944], ["Al", 0.1693, 0.769, 0.9233], ["N", 0.5179, 0.0102, 0.9005], ["O", 0.454, 0.0877, 0.5585], ["N", 0.2041, 0.9672, 0.0634], ["Al", 0.1949, 0.9357, 0.356], ["Al", 0.6501, 0.3748, 0.4291], ["N", 0.901, 0.421, 0.2544], ["N", 0.2621, 0.2283, 0.0904], ["Al", 0.8713, 0.4413, 0.083], ["N", 0.1768, 0.4453, 0.0387], ["N", 0.7543, 0.3111, 0.0953], ["N", 0.7575, 0.0472, 0.0563], ["N", 0.9572, 0.965, 0.1686], ["Al", 0.588, 0.6153, 0.4038], ["N", 0.4027, 0.8141, 0.6071], ["O", 0.5479, 0.1163, 0.1625], ["O", 0.8034, 0.3587, 0.4852], ["N", 0.5466, 0.7468, 0.8931], ["N", 0.7935, 0.7937, 0.5032], ["Al", 0.4847, 0.9951, 0.2573], ["Al", 0.9973, 0.493, 0.3739], ["Al", 0.8645, 0.2004, 0.5097], ["O", 0.8243, 0.5848, 0.1262], ["O", 0.6557, 0.5483, 0.5339], ["Al", 0.95, 0.8514, 0.5069], ["Al", 0.4992, 0.9383, 0.5422], ["Al", 0.3108, 0.8575, 0.1205], ["O", 0.6514, 0.2527, 0.3178], ["Al", 0.562, 0.4646, 0.6528], ["Al", 0.2568, 0.1535, 0.247], ["Al", 0.794, 0.5436, 0.2791], ["N", 0.7549, 0.8099, 0.0894], ["N", 0.4909, 0.6484, 0.1498], ["Al", 0.0988, 0.7417, 0.2471], ["N", 0.6186, 0.1659, 0.7437], ["Al", 0.9045, 0.4222, 0.606], ["N", 0.5339, 0.3359, 0.5409], ["N", 0.8872, 0.273, 0.6779], ["N", 0.2433, 0.2204, 0.6103], ["Al", 0.9553, 0.6843, 0.7676], ["Al", 0.6297, 0.003, 0.7715], ["N", 0.6735, 0.4245, 0.7924], ["N", 0.2119, 0.9745, 0.521], ["N", 0.22, 0.6718, 0.574], ["Al", 0.2965, 0.3857, 0.3629], ["Al", 0.7673, 0.8477, 0.663], ["N", 0.3311, 0.4933, 0.2388], ["Al", 0.3104, 0.1159, 0.5042], ["Al", 0.5043, 0.498, 0.208], ["N", 0.0621, 0.0895, 0.7123], ["O", 0.9948, 0.2336, 0.1111], ["O", 0.9586, 0.4391, 0.9528], ["N", 0.1317, 0.3592, 0.3197], ["N", 0.6972, 0.6969, 0.7141], ["Si", 0.8111, 0.937, 0.1465], ["Al", 0.7906, 0.6391, 0.56], ["N", 0.4187, 0.4934, 0.945], ["Al", 0.5388, 0.7462, 0.7124], ["N", 0.0497, 0.7678, 0.0824], ["Al", 0.763, 0.5654, 0.7935], ["Al", 0.7141, 0.7715, 0.8792], ["N", 0.5742, 0.9685, 0.3906], ["Al", 0.8842, 0.7116, 0.0475], ["Al", 0.0282, 0.2331, 0.2827], ["Si", 0.976, 0.2014, 0.7833], ["O", 0.0815, 0.6541, 0.8637], ["Al", 0.8461, 0.0105, 0.9128], ["N", 0.6344, 0.4935, 0.309], ["N", 0.8686, 0.17, 0.3225], ["Al", 0.0713, 0.0717, 0.5408], ["Al", 0.7472, 0.2675, 0.7814], ["O", 0.77, 0.9611, 0.2893], ["Al", 0.0995, 0.4996, 0.8929], ["Al", 0.2388, 0.8327, 0.6267], ["Al", 0.4413, 0.6468, 0.9891], ["O", 0.3282, 0.2294, 0.3742], ["N", 0.0498, 0.4607, 0.5329], ["N", 0.4324, 0.3592, 0.7533], ["O", 0.7122, 0.1386, 0.5146], ["Al", 0.6037, 0.7672, 0.1591], ["Si", 0.177, 0.5271, 0.6014], ["O", 0.0876, 0.5895, 0.273], ["Al", 0.702, 0.0989, 0.3618], ["N", 0.8586, 0.174, 0.8822], ["O", 0.1839, 0.8582, 0.7794], ["O", 0.0529, 0.8325, 0.3713], ["O", 0.87, 0.59, 0.4092], ["N", 0.1052, 0.249, 0.8559], ["Al", 0.5806, 0.1856, 0.5865], ["N", 0.3123, 0.1252, 0.8378], ["N", 0.8405, 0.6714, 0.8969], ["N", 0.9937, 0.9491, 0.9249], ["Al", 0.0431, 0.932, 0.7702], ["O", 0.3347, 0.0206, 0.2884], ["N", 0.4961, 0.8953, 0.1252], ["Al", 0.3618, 0.6612, 0.2781], ["Si", 0.3756, 0.671, 0.56], ["Al", 0.849, 0.1932, 0.046], ["N", 0.8838, 0.561, 0.6779], ["N", 0.1157, 0.0908, 0.3114], ["Al", 0.5914, 0.0225, 0.0455], ["Si", 0.197, 0.1737, 0.7563], ["N", 0.9335, 0.0073, 0.4869], ["N", 0.6118, 0.9056, 0.6482], ["Si", 0.0536, 0.9224, 0.0617]]}, "run_times": ["r²SCAN and HSE06 on the channel's crystal in our DFT code (4 atoms): 11 s on 16 vCPUs (Intel Xeon).", "melt and quench of the insulator on the channel with PET-MAD, 10 runs (325 atoms): 1,555 to 1,961 s each on 16 vCPUs (AMD EPYC).", "r²SCAN relaxation of the stack in our DFT code, 10 runs (415 atoms): 449 to 1,311 s each on 16 vCPUs (Intel Xeon).", "melt, quench and vibrations of the glass with PET-MAD, on its energy's gradient, 6 runs (131 atoms): 4,932 to 5,283 s each on 4 vCPUs (AMD EPYC).", "r²SCAN relaxation of the glass in our DFT code, 6 runs (131 atoms): 84 to 414 s each on 16 vCPUs (AMD EPYC, Intel Xeon).", "levels of the glass in our DFT code, once with HSE06 and twice with dielectric-dependent PBE0, 6 runs (131 atoms): 136 to 345 s each on 16 vCPUs (AMD EPYC, Intel Xeon)."]}